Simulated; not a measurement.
{"formula": "Hf2InC", "space_group": "P6_3/mmc", "property": "relaxed structure and formation energy", "method": {"name": "r²SCAN", "program": "dft", "known_error": "On alloys and other crystals with few anions or none in our tests, it missed measured formation enthalpies by 0.05 eV per atom and volumes by 1.5% on average. Its competing phases and elements may have used any of our builds. Put on one zero, their energies agreed within 0.13 meV per atom in nine of ten, but about one magnetic run in fifty ended in another state."}, "notes": ["A learned potential took the relaxation's first steps, and DFT finished it. No distortion of lower symmetry was looked for, except any that an order of spins or orbitals brings, so the crystal may be unstable against one.", "The values with spin–orbit coupling rest on a further run, with no atom moved. All the others leave it out.", "The hull is built from a list of measured and predicted phases of these elements, in the same method. Most of those were relaxed by a learned potential and then loosely by DFT, which in a few left the potential's cell as it was.", "In our tests the cohesive energies of 22 transition metals missed by 0.4 eV per atom on average, and a compound carries its elements' errors in proportion.", "The states at the Fermi level are averaged over about 0.1 eV.", "Our list of phases has no other structure of this formula, so none was compared."], "values": {"formation_energy_eV_per_atom": -0.819, "energy_above_hull_meV_per_atom": 0, "cohesive_energy_eV_per_atom": 6.5, "band_gap_eV": 0.0, "states_at_fermi_level_per_eV_per_atom": 0.23, "unenhanced_sommerfeld_coefficient_mJ_per_K2_per_mol_of_atoms": 0.55, "density_g_per_cm3": 11.42, "volume_Å3_per_atom": 17.58, "magnetic_order": "none", "formation_energy_with_spin_orbit_eV_per_atom": -0.823, "band_gap_with_spin_orbit_eV": 0.0, "states_at_fermi_level_with_spin_orbit_per_eV_per_atom": 0.23, "dimensions_of_bonding": 3, "is_polar": false, "nearest_neighbours_Å": {"Hf–C": 2.27, "Hf–In": 3.13}, "neighbours": {"Hf": "3 C at 2.27 Å, 9 Hf (3 at 3.10 and 6 at 3.31 Å) and 3 In at 3.13 Å", "In": "6 Hf at 3.13 Å and 6 In at 3.31 Å [anticuboctahedron]", "C": "6 Hf at 2.27 Å [CHf₆ octahedron, angles 86 to 94°]"}, "lowest_mixture_of_other_formulas": [{"formula": "Hf5In2C3", "space_group": "R-3m", "share_of_atoms": 0.833, "formation_energy_eV_per_atom": -0.889, "structure_is_by_analogy": true}, {"formula": "HfIn", "space_group": "P4/mmm", "share_of_atoms": 0.167, "formation_energy_eV_per_atom": -0.257, "structure_is_by_analogy": true}], "energy_above_that_mixture_meV_per_atom": -36}, "measured": ["The measured mean linear thermal expansion is 7.6 × 10⁻⁶/K, from 300 to 1,273 K, on a polycrystal (Barsoum et al., Journal of Alloys and Compounds, 2002).", "Measured: Sommerfeld coefficient 0.85 mJ/(K²·mol of atoms) (211 MAX phase, low-temperature heat capacity).", "Measured: band gap 0 eV (211 MAX phase, a metal, no gap).", "Measured: density 11.57 g/cm³ (theoretical density from lattice parameters)."], "structure": {"cell": {"a": 3.314, "c": 14.784}, "sites": [["Hf", "4f", "1/3", "2/3", 0.5824], ["In", "2c", "1/3", "2/3", 0.25], ["C", "2a", 0, 0, 0]], "relaxed_in": "r²SCAN", "before_relaxation": {"source": "a calculated one from the Materials Project", "space_group": "P6_3/mmc", "cell": {"a": 3.31, "c": 14.773}, "sites": [["Hf", "4f", "1/3", "2/3", 0.5823], ["In", "2c", "1/3", "2/3", 0.25], ["C", "2a", 0, 0, 0]]}}, "notes_on_the_results": {"notes": ["Through its 3 C, Hf shares edges with 3 Hf, and corners with 9 Hf (Hf–C–Hf 94 to 180°). That count leaves out In.", "The formation energy is relative to hcp Hf, tetragonal In and graphite.", "The relaxed crystal is itself among the listed phases, one from the Materials Project, and the Materials Project or the COD lists a sample in its space group.", "No lower state came from starting with parallel spins."]}, "run_times": {"relaxation_and_ground_state": ["r²SCAN single point, 5 runs (8 atoms): from 6 s (98 k-points, spin-polarised) to 18 s (900 k-points) on 4 vCPUs (AMD EPYC), summing to 60 s.", "r²SCAN relaxation (8 atoms, 363 k-points, 5 steps): 19 s on 4 vCPUs (AMD EPYC).", "r²SCAN single point with band energies (8 atoms, 432 k-points, bands at 150 k-points): 28 s on 4 vCPUs (AMD EPYC).", "r²SCAN single point with density of states (8 atoms, 162 k-points, 1,296-point k-mesh for the density of states): 8 s on 4 vCPUs (AMD EPYC).", "r²SCAN+SOC single point with density of states (8 atoms, 162 k-points, 1,296-point k-mesh for the density of states): 17 s on 16 vCPUs (AMD EPYC).", "Together these used 12 vCPU-minutes."]}}